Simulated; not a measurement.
{"formula": "NiPtO4", "space_group": "I4_1md", "property": "band gap", "method": {"name": "HSE06, without phonons or spin–orbit coupling", "program": "dft", "known_error": "In our tests HSE06 left no gap in two magnets that are measured to have one of about 1 eV or more."}, "notes": ["The calculation keeps the crystal's symmetry, so it could miss a gap that needs orbitals or charges to order, or atoms to pair.", "Spin–orbit coupling, which is left out, can open a gap in a partly filled 4d or 5d shell.", "The remaining notes are on the crystal's structure and ground state.", "r²SCAN+U can choose the wrong magnetic order, or give one to a crystal that really has none."], "caution": "The crystal's structure or ground state is in some doubt; see the notes after the results.", "structure": {"cell": {"a": 6.282, "c": 6.188}, "sites": [["Ni", "4a", 0, 0, 0], ["Pt", "4a", 0, 0, 0.4868], ["O", "8b", 0, 0.1923, 0.7418], ["O", "8b", 0, 0.1968, 0.243]], "relaxed_in": "r²SCAN+U (U = 2.4 eV on Ni)", "starting_structure": "a calculated one from the Alexandria database"}, "values": {"band_gap_eV": 0.0, "sizes_of_the_largest_moments_within_atomic_spheres_μB": {"Ni": 1.12, "Pt": 0.33, "O": 0.24}}, "ground_state": {"method": "r²SCAN+U", "program": "dft", "energy_above_hull_meV_per_atom": 36, "band_gap_eV": 0.0, "band_gap_with_spin_orbit_eV": 0.0, "magnetic_order": "ferromagnetic"}, "notes_on_the_results": {"notes": ["Neither spin has a gap at the Fermi level in HSE06.", "The remaining notes are on the crystal's structure and ground state.", "The crystal comes out as a metal with its U, which suits insulators: a U favours moments, and an order of charges or orbitals that would open a gap can be missed."]}, "run_times": {"this_property": ["HSE06 single point with band energies, 2 runs (12 atoms, 5×5×5 k-mesh, bands at 9 k-points, spin-polarised): 71 to 82 s each on 16 vCPUs (AMD EPYC).", "PBEsol+U single point, 6 runs (12 atoms, 3×3×3 k-mesh, spin-polarised): 4 to 10 s each on 4 vCPUs (AMD EPYC), summing to 48 s.", "PBEsol+U search for the lowest filling of the orbitals (12 atoms, 3×3×3 k-mesh, spin-polarised, light settings): 12 s on 4 vCPUs (AMD EPYC).", "Together these used 45 vCPU-minutes."]}}